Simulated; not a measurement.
{"formula": "PaOBr3", "space_group": "C2/m", "property": "band gap", "method": {"name": "HSE06, without phonons or spin–orbit coupling, but for the values that name the coupling", "program": "dft", "known_error": "In our three tests on gaps that end in an empty f level, HSE06 without spin–orbit coupling lay 0 to 1.1 eV above the measured optical gap."}, "notes": ["The change that spin–orbit coupling makes to the gap is from HSE06 made self-consistent with it.", "Coordinates of k are in the reciprocal axes of the conventional cell.", "The remaining notes are on the crystal's structure and ground state.", "Few compounds of Pa have been made, so a missing competing phase is likelier than usual."], "caution": "The crystal's structure or ground state is in some doubt; see the notes after the results.", "values": {"band_gap_eV": 3.13, "gap_type": "direct", "valence_top_at": "zone-boundary point k = (1, 0, −0.5)", "conduction_bottom_at": "zone-boundary point k = (1, 0, −0.5)", "least_direct_gap_eV": 3.13, "band_gap_with_spin_orbit_eV": 2.93, "gap_type_with_spin_orbit": "indirect, but nearly direct", "least_direct_gap_with_spin_orbit_eV": 2.94}, "structure": {"cell": {"a": 16.901, "b": 3.992, "c": 9.716, "beta": 118.69}, "sites": [["Pa", "4i", 0.2123, 0, 0.3144], ["O", "4i", 0.2704, 0, 0.585], ["Br", "4i", 0.0403, 0, 0.2492], ["Br", "4i", 0.3796, 0, 0.356], ["Br", "4i", 0.3332, 0, 0.935]], "relaxed_in": "r²SCAN+rVV10", "starting_structure": "a measured one from the Crystallography Open Database"}, "ground_state": {"method": "r²SCAN+rVV10", "program": "dft", "energy_above_hull_meV_per_atom": 0, "band_gap_eV": 2.06, "band_gap_with_spin_orbit_eV": 1.81, "magnetic_order": "none"}, "notes_on_the_results": {"notes": ["The remaining notes are on the crystal's structure and ground state.", "The crystal's relaxation moved far from the starting structure."]}, "run_times": {"this_property": ["HSE06 single point with band energies, 2 runs (10 atoms): 57 s (24 k-points, bands at 3 k-points) and 92 s (36 k-points, bands at 4 k-points) on 16 vCPUs (AMD EPYC).", "HSE06+SOC single point with band energies (10 atoms, 24 k-points, bands at 3 k-points): 12 min on 16 vCPUs (AMD EPYC).", "Together these used 3.8 vCPU-hours."]}}